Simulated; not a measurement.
{"formula": "Nd3MnAlS7", "space_group": "P6_3", "property": "magnetic ground state among collinear orders", "method": {"name": "r²SCAN", "program": "our DFT code", "known_error": "On insulators without a U in our tests, it told rightly whether a magnet has a net moment or is an antiferromagnet in 124 of 135, missed measured ordered moments by 0.4 μB on average, and gave an order to 9 of 22 that really have none. Its competing phases and elements may have used one too. Put on one zero, their energies agreed within 0.13 meV per atom in nine of ten, but about one magnetic run in fifty ended in another state."}, "notes": ["The moments are spins alone, and a site's is that within a sphere whose radius is about 0.4 of its atom's shortest bond.", "Nd is calculated as trivalent, with its 4f electrons held in the core, so their moment and levels are left out. Its PAW file is pslibrary's, regenerated with an added f projector that was set by agreement with VASP."], "caution": "Some of these results are doubtful; see the notes after them.", "values": {"magnetic_order_without_4f_moments": "antiferromagnetic", "kind_of_order_is_decided_in_this_method": true, "net_moment_without_4f_moments_μB_per_formula_unit": 0.0, "site_moments_without_4f_moments_μB": {"Mn": [4.22, -4.22]}, "list_of_orders": [{"order": "the ground state's order (spins opposed in all of the Mn–Mn pairs at 3.10 Å and none at 9.99 Å)", "energy_meV_per_magnetic_atom": -87}, {"order": "spins opposed in all of the Mn–Mn pairs at 3.10 Å and 2/3 at 9.99 Å", "energy_meV_per_magnetic_atom": -87}, {"order": "spins opposed in half of the Mn–Mn pairs at 3.10 Å and none at 9.99 Å", "energy_meV_per_magnetic_atom": -46}, {"order": "spins opposed in half of the Mn–Mn pairs at 3.10 Å and 2/3 at 9.99 Å", "energy_meV_per_magnetic_atom": -46}, {"order": "parallel spins", "energy_meV_per_magnetic_atom": 0}]}, "structure": {"cell": {"a": 10.009, "c": 6.146}, "sites": [["Nd", "6c", 0.1466, 0.3774, 0], ["Mn", "2a", 0, 0, 0.3016], ["Al", "2b", "1/3", "2/3", 0.4213], ["S", "2b", "1/3", "2/3", 0.783], ["S", "6c", 0.0951, 0.2373, 0.565], ["S", "6c", 0.0981, 0.5776, 0.2735]], "relaxed_in": "r²SCAN", "starting_structure": "a calculated one from the Materials Project"}, "ground_state": {"method": "r²SCAN", "program": "our DFT code", "energy_above_hull_meV_per_atom": 0}, "notes_on_the_results": {"notes": ["By their coarse meshes of k-points, the list's energies can be several meV off.", "Spins are opposed in all of the Mn–Mn pairs at 3.07 Å. The spins form alternating (001) layers, 3.1 Å apart.", "This is the lowest state found from six collinear starts. The list's distances and energies, per Mn, are from rougher runs with fewer k-points, on the structure relaxed from parallel spins. With the two compared states relaxed and with the full k-points, this state lies 91 meV per Mn below parallel spins. The list leaves out further states, from −0.5 up.", "Without a U, the gap in r²SCAN of a compound with moments on an open d shell can be several times too narrow."]}}